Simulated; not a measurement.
{"formula": "Ac3O4I", "space_group": "P4/mmm", "property": "refractive index and optical absorption", "method": {"name": "r²SCAN by independent particles, moved to HSE06's gap, without excitons, local fields, phonons or spin–orbit coupling", "program": "dft", "known_error": "In our tests on 54 crystals with direct gaps over 1.2 eV, it missed the refractive index measured below the gap by 3% on average, while Abbe numbers were about a quarter too high, and absorption near the edge was often only half the measured."}, "notes": ["If p, d or f levels of I form a band edge, spin–orbit coupling mixes them, which can brighten a weak or forbidden transition, though not one that parity forbids, and can shrink the spread between polarisations.", "The onsets share the error of HSE06's gap. In our tests on 150 semiconductors to which it gave 1 to 4 eV, HSE06 missed the measured gap by 0.3 eV on average, and was up to about 1 eV too narrow in ionic ones.", "The remaining notes are on the crystal's structure and ground state.", "The gap in r²SCAN is typically 20 to 30% too narrow, by our tests."], "caution": "Some of these results are doubtful; see the notes after them.", "structure": {"cell": {"a": 4.274, "c": 10.173}, "sites": [["Ac", "1a", 0, 0, 0], ["Ac", "2h", 0.5, 0.5, 0.2568], ["O", "4i", 0, 0.5, 0.1515], ["I", "1b", 0, 0, 0.5]], "relaxed_in": "r²SCAN", "starting_structure": "a calculated one from the Alexandria database"}, "values": {"refractive_index_at_long_wavelengths": 2.02, "electronic_permittivity": 4.08, "refractive_index_at_589_nm": 2.07, "refractive_index_at_589_nm_by_polarisation": {"across c": 2.09, "along c": 2.03}, "birefringence_at_long_wavelengths": 0.056, "birefringence_at_589_nm": 0.065, "abbe_number": 30, "onset_of_direct_absorption_at_1_per_μm_eV": 4.29, "onset_above_band_gap_eV": 0.44, "onset_of_direct_absorption_at_10_per_μm_eV": 5.45, "direct_absorption_at_589_nm_per_μm": 0, "efficiency_of_an_ideal_solar_cell_0.5_μm_thick_by_direct_absorption_percent": 0.0}, "ground_state": {"method": "r²SCAN", "program": "dft", "energy_above_hull_meV_per_atom": 0, "magnetic_order": "none"}, "notes_on_the_results": {"notes": ["Every transition is moved up by 0.61 eV, which makes the least direct gap 4.09 eV, as in HSE06. The band gap in HSE06 is 3.85 eV, and without phonons nothing is absorbed between the two.", "The transition across r²SCAN's least direct gap, at Γ, is weak: its Kane energy 2|p|²/m is 0.93 eV, as a mean over polarisations (1.4 across c and 0.00 along c). That is summed over the 2 transitions within about 0.03 eV of the lowest. The first transition at that point whose mean Kane energy is 1 eV or more lies 0.53 eV higher.", "Some polarisation reaches 1 per μm at 4.18 eV, and at 4.84 eV all of them do, a spread of 0.67 eV. By axis, it is first reached at 4.18 eV across c and 4.84 eV along c.", "Up to 11 eV, the mean ε₂, smoothed by 0.1 eV, has peaks of 6.2 at 6.7 eV and 5.6 at 8.3 eV.", "Spin–orbit coupling, which is left out, narrows the least direct gap by 0.15 eV, and may move the onsets by as much."]}, "run_times": {"this_property": ["HSE06 single point with band energies (8 atoms, 36 k-points, bands at 8 k-points): 12 s on 16 vCPUs (AMD EPYC).", "r²SCAN single point with independent-particle optics, 2 runs (8 atoms, 100 k-points): 13 s (1 k-point for the optics, 53 empty bands) and 2.5 min (71 empty bands, k·p interpolation between the k-points) on 4 vCPUs (AMD EPYC).", "Together these used 14 vCPU-minutes."]}}